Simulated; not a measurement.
{"formula": "KHfON", "space_group": "Pca2_1", "property": "band gap", "method": {"name": "HSE06, without phonons or spin–orbit coupling, but for the values that name the coupling", "program": "dft", "known_error": "In our tests on crystals other than halides to which it gave 4 to 6 eV, HSE06 missed 14 measured band gaps by 0.4 eV on average, nearly always too narrow, and 28 edges of absorption by as much, either way."}, "notes": ["The change that spin–orbit coupling makes to the gap is from HSE06 made self-consistent with it."], "values": {"band_gap_eV": 4.3, "gap_type": "direct", "valence_top_at": "Γ", "conduction_bottom_at": "Γ", "least_direct_gap_eV": 4.3, "band_gap_with_spin_orbit_eV": 4.3, "least_direct_gap_with_spin_orbit_eV": 4.3}, "structure": {"cell": {"a": 6.402, "b": 8.356, "c": 5.603}, "sites": [["K", "4a", 0.0733, 0.1286, 0], ["Hf", "4a", 0.087, 0.6032, 0.0301], ["O", "4a", 0.0067, 0.1826, 0.4839], ["N", "4a", 0.1188, 0.5638, 0.391]], "relaxed_in": "r²SCAN", "starting_structure": "a calculated one from the Open Quantum Materials Database"}, "ground_state": {"method": "r²SCAN", "program": "dft", "energy_above_hull_meV_per_atom": 74, "band_gap_eV": 3.56, "band_gap_with_spin_orbit_eV": 3.56, "magnetic_order": "none"}, "run_times": {"this_property": ["HSE06 single point with band energies (16 atoms, 24 k-points, bands at 4 k-points): 33 s on 16 vCPUs (Intel Xeon).", "HSE06 single point (16 atoms, 18 k-points): 17 s on 16 vCPUs (Intel Xeon).", "HSE06+SOC single point (16 atoms, 18 k-points): 2.5 min on 16 vCPUs (Intel Xeon).", "Together these used 54 vCPU-minutes."]}}